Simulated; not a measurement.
{"formula": "Fe7GaN2", "space_group": "Fm-3m", "property": "magnetic moments under pressure", "method": {"name": "r²SCAN, from cells of slightly less and more volume with the shape and atoms relaxed, at 0 K", "program": "dft", "known_error": "In our tests of r²SCAN on three strongly magnetic metals, the net moment's fall with pressure was within 12% of the measured one in two of them, but three times too small in YFe₂, and in 29 crystals whose d ln m/d ln V was 1 or more, another meta-GGA found no magnetic order in half, and typically differed by a factor of two in the rest."}, "notes": ["The remaining notes are on the crystal's structure and ground state.", "r²SCAN can give a metal moments that are too large, or that the real one lacks, and can choose the wrong order."], "caution": "Some of these results are doubtful; see the notes after them.", "values": {"log_moment_slope_with_log_volume": 0.41, "hydrostatic_bulk_modulus_GPa": 208}, "structure": {"cell": {"a": 7.591}, "sites": [["Fe", "4a", 0, 0, 0], ["Fe", "24d", 0, 0.25, 0.25], ["Ga", "4b", 0.5, 0.5, 0.5], ["N", "8c", 0.25, 0.25, 0.25]], "relaxed_in": "r²SCAN", "starting_structure": "a calculated one from the Materials Project"}, "ground_state": {"method": "r²SCAN", "program": "dft", "energy_above_hull_meV_per_atom": 123, "magnetic_order": "ferromagnetic"}, "notes_on_the_results": {"notes": ["With 2% less and more volume (steps of 0.02 in ln V), and the shape and atoms relaxed, in the same magnetic order, the pressure changes by +4.37 and −3.96 GPa, which is a bulk modulus of 208 GPa.", "The integral of the spin density's size, which is 1.93 μB per atom, changes by −0.80% when squeezed and by +0.84% when stretched, so d ln m/d ln V is 0.41. The net moment changes by −0.080 and +0.082 μB per formula unit.", "Its elastic constants give a hydrostatic bulk modulus of 197 GPa instead, so the modulus and any slopes are rough."]}, "run_times": {"this_property": ["r²SCAN relaxation in a fixed cell, 3 runs (10 atoms, 9×9×9 k-mesh, spin-polarised, 1 step): 6 to 9 s each on 16 vCPUs, summing to 21 s."]}}